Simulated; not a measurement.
{"formula": "La2Pd2Ge", "space_group": "C2/c", "property": "Bader charges", "method": {"name": "r²SCAN, with Bader's analysis of the density", "program": "our DFT code", "known_error": "In our tests on over 100 crystals, our DFT code's and VASP's mean charges of an element differed by 0.01 e in the median, and by about 0.3 e at most, in perchlorates, where our DFT code's match a calculation with all the electrons."}, "notes": ["A Bader charge is not an oxidation state: in a salt it's usually smaller, and in an alloy it also counts how the atoms share the space.", "Our own script averages the atoms' charges, and gives any maximum of the density on a bond between two like atoms of a non-metal or metalloid to those atoms.", "Electrons between the atoms, as in an electride, count as an atom's unless the density has a maximum there."], "caution": "The crystal's structure or ground state is in some doubt; see the notes after the results.", "values": {"mean_charges_e": {"La": 1.41, "Pd": -0.95, "Ge": -0.92}, "mean_basin_volumes_Å3": {"La": 22.1, "Pd": 22.1, "Ge": 24.6}}, "structure": {"cell": {"a": 9.962, "b": 5.626, "c": 8.417, "beta": 106.32}, "sites": [["La", "8f", 0.1504, 0.1513, 0.1514], ["Pd", "8f", 0.129, 0.3724, 0.4954], ["Ge", "4e", 0, 0.6837, 0.25]], "relaxed_in": "r²SCAN", "starting_structure": "a calculated one from the Alexandria database"}, "ground_state": {"method": "r²SCAN", "program": "our DFT code", "energy_above_hull_meV_per_atom": 41, "magnetic_order": "none"}, "notes_on_the_results": {"notes": ["The remaining notes are on the crystal's structure and ground state.", "Learned potentials relaxed some other structures of this formula and put them higher, and DFT didn't calculate them, so one may still be lower."]}, "run_times": {"this_property": ["Our DFT code, r²SCAN single point with Bader charges (10 atoms, 405 k-points): 15 s on 16 vCPUs (AMD EPYC)."]}}